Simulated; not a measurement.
{"solid": "Sc2Al", "about": "A crystal that was tested as a rival to conductors in their atomic layer deposition. It may be unstable, or no solid at these temperatures. It was relaxed from a database's structure, with no shaking. No other forms were searched, so this needn't be the lowest or the usual one.", "method": "Plane-wave PAW DFT, with no Hubbard U or spin–orbit coupling. rev-vdW-DF2 made the structures, and the other functionals are single points on those. Each energy had a search for lower electronic states, and is extrapolated to no smearing. optB88-vdW is close kin to rev-vdW-DF2, so their agreement shows little, and RPBE has no dispersion, which leaves layered and molecular crystals strained or unbound. Every functional's thermal terms come from rev-vdW-DF2's harmonic phonons (by phonopy), at a fixed volume, with no electronic, magnetic or configurational entropy. Melting, sublimation and other changes of phase are ignored.", "lab_check": "Against 26 measured enthalpies of formation of silicides and aluminides, the mean absolute error was 0.032 eV an atom (5.9% of the mean size) in rev-vdW-DF2, 0.046 (8.6%) in r²SCAN+rVV10, 0.049 (9.1%) in optB88-vdW and 0.026 (4.8%) in RPBE. In rev-vdW-DF2, 226 differences between them of over 0.1 eV an atom (0.29 on average) were 15% off, and 100% had the right sign. So rev-vdW-DF2 met our pass mark (0.07 eV an atom and 15%, with differences under 50% off and 85% right in sign). Other solids weren't checked.", "formation_in_eV_an_atom": {"from": "solid Sc and solid Al", "static_energy": {"rev-vdW-DF2": -0.367, "r²SCAN+rVV10": -0.392, "optB88-vdW": -0.381, "RPBE": -0.347}, "agreement_on_that": "The methods agree on the sign, and range over 0.05 eV an atom, or 12% of their mean.", "enthalpy_at_298_K": {"rev-vdW-DF2": -0.366, "r²SCAN+rVV10": -0.391, "optB88-vdW": -0.38, "RPBE": -0.346}, "free_energy_at_200_°C": {"rev-vdW-DF2": -0.362, "r²SCAN+rVV10": -0.386, "optB88-vdW": -0.375, "RPBE": -0.341}, "free_energy_at_300_°C": {"rev-vdW-DF2": -0.36, "r²SCAN+rVV10": -0.385, "optB88-vdW": -0.374, "RPBE": -0.34}, "free_energy_at_400_°C": {"rev-vdW-DF2": -0.359, "r²SCAN+rVV10": -0.383, "optB88-vdW": -0.373, "RPBE": -0.339}}, "in_rev-vdW-DF2": {"space_group": "P6_3/mmc (194)", "volume_in_Å³_an_atom": 20.96, "shortest_distances_in_Å": {"Al–Sc": 2.812, "Sc–Sc": 3.061}, "structure": {"cell": {"a_Å": 4.87, "b_Å": 4.87, "c_Å": 6.121, "alpha": 90.0, "beta": 90.0, "gamma": 120.0}, "fractional_positions": "Sc 0.0000 0.0000 0.0000; Sc 0.0000 0.0000 0.5000; Sc 0.3333 0.6667 0.7500; Sc 0.6667 0.3333 0.2500; Al 0.3333 0.6667 0.2500; Al 0.6667 0.3333 0.7500"}, "phonons": {"atoms_in_the_supercell": 36, "highest_in_cm⁻¹_with_no_LO–TO_splitting": 310, "zero_point_energy_in_eV_an_atom": 0.035, "entropy_at_298_K_in_J/K_a_mole_of_formula_units": 92.1}}, "moments_in_μB": {"r²SCAN+rVV10": {"largest_on_an_atom": 0.43, "net_a_formula_unit": 0.79}}, "doubts": ["Only collinear magnetic orders that fit this cell were searched.", "Some of these results are doubtful; see the notes after them."], "notes_on_the_results": {"doubts": ["r²SCAN+rVV10's value counts from a magnetic state of Sc, which has no moment in rev-vdW-DF2."]}, "run_times": ["rev-vdW-DF2 relaxation of a crystal (6 atoms): 5 s on 16 vCPUs (AMD EPYC).", "rev-vdW-DF2 single point, with a search for lower electronic states (6 atoms): 11 s on 16 vCPUs (AMD EPYC).", "r²SCAN+rVV10 single point, with a search for lower electronic states (6 atoms): 51 s on 16 vCPUs (AMD EPYC).", "optB88-vdW single point, with a search for lower electronic states (6 atoms): 14 s on 16 vCPUs (AMD EPYC).", "RPBE single point, with a search for lower electronic states (6 atoms): 13 s on 16 vCPUs (AMD EPYC).", "rev-vdW-DF2 forces for phonopy's finite displacements, in the DFT code (36 atoms): 41 s on 16 vCPUs (AMD EPYC)."]}